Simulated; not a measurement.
{"film": "amorphous Ga₂O₃", "defect": "one H in an oxygen vacancy", "method": "Plane-wave PAW DFT in VASP 6.6.1, with the potentials In_d, Ga_d_GW, Zn, O and H, at 450 eV, in a periodic amorphous cell of about 72 metal atoms, made self-consistent at the one k-point (¼, ¼, ¼). Each run begins with a rough one in PBEsol, which in a charged cell gives a BRMIX warning, as it starts from neutral atoms. Every run is a single point at a structure that r²SCAN relaxed in our DFT code, in a cell that a learned potential had quenched. A defect's structure is a minimum from a search about one site. It needn't be the lowest there, nor its charge the stable one. The cell has one defect for about 100 O, and a uniform background cancels any charge. Its O are matched to the perfect film's by the least movement, which also names any vacant site, and a distance from the defect is from the nearest of that site and its H. r²SCAN and LAK are meta-GGAs, and HSE06 is a screened hybrid. A shift is a core electron's binding energy, as XPS sees it, less its element's mean in the perfect cell. An initial-state shift has no hole, and is that of the depth of r²SCAN's 1s level, for the metals too. A shift with the hole comes from the cost in total energy of taking an electron from one atom's O 1s, In 3d, Ga 2p or Zn 2p shell and out of the cell, while the valence electrons relax, without spin, and the atoms and the other core electrons are held. That cost less the 1s level's depth is set against its mean over eight O, or two atoms of that metal, drawn at random from the perfect cell, and the difference is added to the initial-state shift. A defect's cell is aligned with the perfect one on the levels of the half of the atoms that lie furthest from the defect. The atoms described are any hydroxyl's O, the nearest metal to any H on metal and, where electrons are trapped, the nearby metal or pair of metals whose spheres gain most s electrons in r²SCAN. Beside an H, those must also match the metals that hold the electrons in our DFT code. If that leaves no O or no metal, the most changed one is added, which is that within 4 Å whose 1s level the defect moves most, up or down. In, Ga and Zn count as bonded to O within 2.65, 2.35 and 2.5 Å, and to H within 2.45, 2.2 and 2.25, and H to O within 1.3.", "film's_making": "The film is modelled by 8 cubic, periodic and stoichiometric cells of 180 atoms, with no surface and no hydrogen of their own. A learned potential cooled each from a melt, at 10 K/ps from 1,900 to 700 K, at no pressure. r²SCAN relaxed the cells to zero pressure, though a cube keeps a shear stress of about 1 GPa, and aged them: it put a vacancy (neutral, and +2) or a proton at each O, or a hydride beside each metal atom, relaxed, undid that and relaxed again, and kept any form that was over 0.04 eV lower with no O–O or metal–metal bond. A wider search can still find lower ones. A sputtered or ALD film isn't made so, and its structure may differ.", "known_errors": "An initial-state shift can have the wrong sign beside a defect: in our first 450 or so defects, r²SCAN's hole added 0.4 to 1.0 eV at a hydroxyl, and took 0.3 to 1.0 eV from a metal with trapped electrons, 0.2 ± 0.1 from a hydride's metal and 0.1 ± 0.2 from an O beside a vacancy. Beside a charged defect that was alone, with no free carriers, the shifts would be roughly 0.2 eV higher for each positive charge and lower for each negative one, which can be 100% of them, and that isn't added. The few drawn atoms leave the zero of the shifts with a hole unsure by about 0.04 eV, or 8% of a shift of 0.5 eV. In five defects' cells, a cutoff of 600 eV or four k-points moved r²SCAN's shifts by at most 0.01 eV, or 2% of their mean size. Between gases, such shifts were within about 5% of those of PySCF with all electrons, though each metal had only two or three gases. No larger cell was tried, and no second code has repeated a film.", "lab_check": "Against hydroxyls' measured O 1s shifts in eight crystalline hydroxides and oxyhydroxides, r²SCAN's were 14% (0.16 eV) off on average, mostly too small, which passes our bar of 25%. LAK's and HSE06's were 12% off. In amorphous InGaZnO₄, ZnGa₂O₄ and ZnAl₂O₄, seven separations of O 1s from a metal's line, less the same in that metal's own oxide, were 92% (0.23 eV) off in r²SCAN, which misses that bar, though the sources themselves scatter by 0.1 to 0.3 eV. The shifts of metal–metal bonds in GaSe and InSe had the right sign and were 33% too small, but are too few for a test. No shift at a vacancy or a hydride was checked.", "series": "XPS shifts: single H atoms in oxygen vacancies in amorphous Ga₂O₃", "cell": {"name": "cell 7, site 179", "atoms_with_no_defect": "Ga72 O108", "side_Å": 12.8, "film's_density_g/cm³": 5.26}, "charge": "−1", "hydrogen_is": "H on metal", "metals_about_the_vacant_site_in_the_perfect_film": "Ga3", "atoms_within_4_Å_of_the_defect_or_described_below,_by_their_numbers_in_this_cell,_xyz_in_Å": "the vacant site: 1.73 -1.26 2.04; H 179: 0.00 0.00 0.00; Ga 36: 1.96 -0.30 2.30; Ga 48: 1.44 0.25 -0.56; Ga 65: 0.06 -1.73 2.27; O 90: 2.81 -0.45 0.60; Ga 59: 2.79 -2.34 0.06; O 156: 3.49 -0.05 3.36; O 95: 1.57 -3.52 0.95; O 99: 1.40 -1.76 -1.14; O 137: -2.50 0.65 -0.50; O 130: 1.55 2.14 0.10; Ga 0: -0.31 -2.34 -1.20; O 167: -0.39 1.85 -1.86; O 157: 0.51 -2.13 4.30; O 169: -1.26 -0.39 2.44; O 96: 1.15 1.42 2.69; O 101: 3.93 -3.10 1.45; O 123: -2.10 -2.02 -0.89; Ga 38: -2.72 0.42 1.36; O 114: -0.63 -1.22 -2.78; O 110: 2.16 0.48 -2.32; Ga 58: 2.57 -4.36 2.25; O 152: -0.90 -2.96 1.26; Ga 55: 2.13 -2.68 5.00; Ga 5: -2.21 2.17 -1.62; Ga 54: 0.92 -0.38 -3.36; O 74: 3.02 -3.87 3.98; Ga 25: 0.76 3.27 -1.08; Ga 69: -2.95 -0.62 -1.84; Ga 71: 4.98 0.28 2.34; Ga 52: -0.64 1.21 3.36; O 127: -2.07 1.97 2.32; Ga 47: 2.20 2.71 1.75; Ga 26: 3.41 0.45 5.17; O 149: 3.21 -1.31 5.69; Ga 24: 0.02 -4.65 0.91", "about_this_form": ["Its H is bonded as at charge +1, and metals nearby trap the two further electrons. Except in Ga-rich films with no In, such forms nearly always lie over their site's form at +1 in HSE06, even with the Fermi level at the conduction edge.", "The film doesn't go back once this defect is undone, so its changes include a lasting rearrangement."], "atoms": [{"line": "O 1s of atom 99", "is": "the most changed O within 4 Å", "neighbours_(and_how_many_O_each_metal_has)": "Ga at 1.81 Å (4 O), Ga at 1.92 Å (5 O), Ga at 2.09 Å (4 O)", "from_the_defect_Å": 2.53, "in_the_perfect_film": "Ga at 1.86 Å (4 O), Ga at 1.86 Å (4 O), Ga at 1.89 Å (4 O)", "moved_from_there_Å": 1.44, "initial-state_shift_in_r²SCAN_eV": -0.99, "of_which_the_change_from_the_perfect_film_eV": -1.18, "shift_with_the_hole_eV": {"r²SCAN": -1.15, "LAK": -1.17, "HSE06": -1.19}}, {"line": "Ga 2p of atom 48", "is": "the nearest metal to an H on metal", "neighbours": "O at 1.92, 1.93, 2.00 and 2.09 Å; H at 1.56 Å; nearest metal Ga at 2.92 Å", "from_the_defect_Å": 1.56, "in_the_perfect_film": "O at 1.84, 1.86, 1.87 and 1.89 Å; nearest metal Ga at 2.99 Å", "moved_from_there_Å": 0.29, "initial-state_shift_in_r²SCAN_eV": -0.56, "of_which_the_change_from_the_perfect_film_eV": -0.56, "shift_with_the_hole_eV": {"r²SCAN": -0.71, "LAK": -0.71, "HSE06": -0.77}}, {"line": "Ga 2p of atom 36", "is": "a metal with a share of the trapped electrons", "neighbours": "O at 1.88, 1.90 and 1.94 Å; nearest metal Ga at 2.37 Å", "from_the_defect_Å": 1.02, "in_the_perfect_film": "O at 1.82, 1.84, 1.86 and 1.94 Å; nearest metal Ga at 2.91 Å", "moved_from_there_Å": 1.19, "s_electrons_gained_in_r²SCAN": 0.14, "initial-state_shift_in_r²SCAN_eV": -0.07, "of_which_the_change_from_the_perfect_film_eV": -0.21, "shift_with_the_hole_eV": {"r²SCAN": -0.48, "LAK": -0.52, "HSE06": -0.53}}, {"line": "Ga 2p of atom 65", "is": "a metal with a share of the trapped electrons", "neighbours": "O at 1.86, 1.88 and 2.12 Å; nearest metal Ga at 2.37 Å", "from_the_defect_Å": 1.75, "in_the_perfect_film": "O at 1.81, 1.83, 1.84 and 1.89 Å; nearest metal Ga at 2.90 Å", "moved_from_there_Å": 0.9, "s_electrons_gained_in_r²SCAN": 0.1, "initial-state_shift_in_r²SCAN_eV": 0.07, "of_which_the_change_from_the_perfect_film_eV": 0.32, "shift_with_the_hole_eV": {"r²SCAN": -0.34, "LAK": -0.36, "HSE06": -0.37}}], "other_atoms_within_4_Å": {"columns": "the atom (and its neighbours), its distance from the defect in Å, its initial-state shift in r²SCAN, and the change in that from the perfect film, in eV", "rows": ["O 90 (Ga3) 1.97 -0.24 0.43", "Ga 59 (5 O) 2.50 -0.47 -0.34", "O 156 (Ga3) 2.51 0.32 0.28", "O 95 (Ga3) 2.52 -0.82 0.13", "O 137 (Ga3) 2.63 -0.58 -0.09", "O 130 (Ga3) 2.64 -0.40 -0.77", "Ga 0 (4 O) 2.65 -0.17 -0.12", "O 167 (Ga3) 2.65 -0.88 -0.28", "O 157 (Ga3) 2.71 0.41 -0.39", "O 169 (Ga3) 2.77 -0.44 -0.34", "O 96 (Ga3) 2.81 0.05 -0.41", "O 101 (Ga3) 2.93 -0.78 -0.18", "O 123 (Ga3) 3.05 -0.17 0.05", "Ga 38 (5 O) 3.07 -0.17 -0.02", "O 114 (Ga3) 3.10 0.23 -0.27", "O 110 (Ga3) 3.21 -0.26 -0.35", "Ga 58 (5 O) 3.23 -0.65 -0.07", "O 152 (Ga3) 3.23 -0.17 -0.04", "Ga 55 (4 O) 3.31 -0.13 -0.11", "Ga 5 (5 O) 3.50 -0.24 -0.15", "Ga 54 (4 O) 3.50 -0.42 -0.10", "O 74 (Ga3) 3.50 0.08 -0.06", "Ga 25 (5 O) 3.52 -0.26 -0.28", "Ga 69 (5 O) 3.53 0.16 -0.04", "Ga 71 (5 O) 3.61 -0.14 0.09", "Ga 52 (5 O) 3.62 -0.02 -0.02", "O 127 (Ga3) 3.68 -0.47 -0.20", "Ga 47 (4 O) 3.90 0.27 -0.17", "Ga 26 (4 O, was 5 O) 3.94 -0.12 0.00", "O 149 (Ga3) 3.95 0.06 0.19", "Ga 24 (6 O) 3.96 -0.69 -0.09"]}, "initial-state_shifts_in_r²SCAN_of_the_cell's_107_O": {"mean_change_from_the_perfect_film_of_the_18_within_4_Å_eV": -0.19, "greatest_eV": {"here": 0.77, "at_the_same_sites_in_the_perfect_film": 0.9}, "number_over_+0.8_eV": {"here": 0, "at_the_same_sites_in_the_perfect_film": 2}}, "rough_addition_to_the_shifts_beside_the_defect_if_it_were_alone,_with_no_background_or_free_carriers,_as_a_point_charge_in_the_film's_calculated_static_permittivity_eV": -0.24, "mean_seconds_for_one_hole_on_16_vCPUs,_with_the_last_two_starting_from_r²SCAN's_orbitals": {"the start in PBEsol": 269, "r²SCAN": 336, "LAK": 313, "HSE06": 2502}, "run_times": ["r²SCAN ground state, with core levels and field gradients, in VASP, 2 runs (180 atoms): 570 to 1,113 s each on 16 vCPUs (AMD EPYC, Intel Xeon).", "single points with a core hole in r²SCAN, then LAK, then HSE06, in VASP, 4 runs (180 atoms): 2,835 to 4,507 s each on 16 vCPUs (AMD EPYC, Intel Xeon).", "LAK ground state, with core levels and field gradients, in VASP (180 atoms): 810 s on 16 vCPUs (AMD EPYC).", "HSE06 ground state, with core levels and field gradients, in VASP (180 atoms): 2,608 s on 16 vCPUs (AMD EPYC)."]}